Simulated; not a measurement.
{"formula": "TiNbMo2", "space_group": "P4/mmm", "property": "relaxed structure and formation energy", "method": {"name": "r²SCAN", "program": "dft", "known_error": "On alloys and other crystals with few anions or none in our tests, it missed measured formation enthalpies by 0.05 eV per atom and volumes by 1.5% on average. Its competing phases and elements may have used any of our builds. Put on one zero, their energies agreed within 0.13 meV per atom in nine of ten, but about one magnetic run in fifty ended in another state."}, "notes": ["A learned potential took the relaxation's first steps, and DFT finished it. No distortion of lower symmetry was looked for, except any that an order of spins or orbitals brings, so the crystal may be unstable against one.", "The hull is built from a list of measured and predicted phases of these elements, in the same method. Most of those were relaxed by a learned potential and then loosely by DFT, which in a few left the potential's cell as it was.", "In our tests the cohesive energies of 22 transition metals missed by 0.4 eV per atom on average, and a compound carries its elements' errors in proportion.", "The states at the Fermi level are averaged over about 0.1 eV.", "The formation energy is relative to ω-Ti (lower in r²SCAN than its usual form), bcc Nb and bcc Mo.", "Our list of phases has no other structure of this formula, so none was compared."], "structure": {"cell": {"a": 4.507, "c": 3.188}, "sites": [["Ti", "1a", 0, 0, 0], ["Nb", "1c", 0.5, 0.5, 0], ["Mo", "2e", 0, 0.5, 0.5]], "relaxed_in": "r²SCAN", "before_relaxation": {"source": "a calculated one from the Alexandria database", "space_group": "P4/mmm", "cell": {"a": 4.516, "c": 3.216}, "sites": [["Ti", "1a", 0, 0, 0], ["Nb", "1c", 0.5, 0.5, 0], ["Mo", "2e", 0, 0.5, 0.5]]}}, "values": {"formation_energy_eV_per_atom": -0.07, "energy_above_hull_meV_per_atom": 56, "cohesive_energy_eV_per_atom": 5.66, "band_gap_eV": 0.0, "states_at_fermi_level_per_eV_per_atom": 1.33, "unenhanced_sommerfeld_coefficient_mJ_per_K2_per_mol_of_atoms": 3.14, "density_g_per_cm3": 8.53, "volume_Å3_per_atom": 16.19, "magnetic_order": "none", "dimensions_of_bonding": 3, "is_polar": false, "nearest_neighbours_Å": {"Nb–Mo": 2.76, "Ti–Mo": 2.76}, "neighbours": {"Ti": "8 Mo at 2.76 Å, 4 Nb at 3.19 Å and 2 Ti at 3.19 Å", "Nb": "8 Mo at 2.76 Å, 4 Ti at 3.19 Å and 2 Nb at 3.19 Å", "Mo": "4 Ti at 2.76 Å, 4 Nb at 2.76 Å and 6 Mo at 3.19 Å"}, "lowest_mixture_of_other_formulas": [{"formula": "Ti2NbMo2", "space_group": "R-3m", "share_of_atoms": 0.357, "formation_energy_eV_per_atom": -0.107, "structure_is_from": "OQMD"}, {"formula": "Nb5Mo4", "space_group": "P-3m1", "share_of_atoms": 0.321, "formation_energy_eV_per_atom": -0.125, "structure_is_by_analogy": true}, {"formula": "TiMo2", "space_group": "I4/mmm", "share_of_atoms": 0.321, "formation_energy_eV_per_atom": -0.147, "structure_is_from": "OQMD"}], "energy_above_that_mixture_meV_per_atom": 56}, "notes_on_the_results": {"notes": ["No lower state came from starting with parallel or opposed spins."]}, "run_times": {"relaxation_and_ground_state": ["The learned potential PET-MAD, first guess at the structure, which DFT may not use (4 atoms): 12 s on 4 vCPUs (AMD EPYC).", "r²SCAN single point, 16 runs: from 6 s (4 atoms, 175 k-points, spin-polarised) to 23 s (8 atoms, 252 k-points, spin-polarised, light settings) on 4 vCPUs (Intel Xeon), summing to 3.4 min.", "r²SCAN relaxation (4 atoms, 512 k-points, 5 steps): 14 s on 4 vCPUs (Intel Xeon).", "r²SCAN relaxation (4 atoms, 3,328 k-points, 5 steps): 12 s on 16 vCPUs (Intel Xeon).", "r²SCAN single point with band energies (4 atoms, 648 k-points, bands at 312 k-points): 13 s on 4 vCPUs (Intel Xeon).", "Together these used 20 vCPU-minutes."]}}